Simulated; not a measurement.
{"step": "Co(CH3)Cl* → CoCl* + CH3*", "face": "Co(0001)", "about": "Part of a network of reactions for the thermal atomic layer deposition of Co on itself. The slab was cut from the crystal at rev-vdW-DF2's lattice (a = 2.478, c = 4.003 Å), and is 6.0 Å thick, with its lowest 50% of atoms held. It's a magnet in rev-vdW-DF2, with up to 1.7 μB on an atom, and the learned potentials that proposed its structures take no spin. In rev-vdW-DF2's tests of this slab with Cl, CO and an adatom, a finer k-mesh than the energies' moved an energy of adsorption by up to 0.02 eV (1.2%), a wider cell (where the site was the same) by 0.01 eV (0.7%), and more held layers by 0.02 eV (0.9%), where the percentages are of those energies' mean size. r²SCAN+rVV10 makes the clean slab a stronger magnet than rev-vdW-DF2 does (1.80 μB an atom against 1.67), and can stand apart on it: counted from CH₄ and H₂, it puts a C atom 0.67 eV higher, against at most 0.13 on the pure metals without spin.", "method": "Plane-wave PAW DFT in our DFT code. rev-vdW-DF2 made the structures and vibrations, from starts that learned potentials proposed, and r²SCAN+rVV10, optB88-vdW and RPBE are single points on those structures. optB88-vdW is close kin to rev-vdW-DF2, so their agreement shows little, and RPBE has no dispersion, so it binds large fragments too weakly. A star marks what is adsorbed. Each fragment is alone in its cell on a clean face, where a film that grows is crowded and rough. Energies are electronic, with no zero-point energy unless they say so. The slab is Co64, with its lowest 32 atoms held, in a cell of 0.85 nm² by 22.5 Å, with a dipole correction. Its k-mesh is 2×2 shifted for structures and 3×3 shifted for energies, which are extrapolated from a Gaussian smearing of 0.2 eV. Each energy had a search for lower electronic states. rev-vdW-DF2's also tested for a magnet, and the other methods have spin only where it found one. Wavenumbers are with the slab held still, so by the reduced mass the stretch of a bond to one of its atoms is too low, by up to about half where that atom is much the lighter. Reactants and products are each at their lowest found, and apart, from runs that aren't among those timed here. Atoms count as bonded within 1.22 times the sum of their covalent radii plus 0.1 Å, and hollows of different stacking aren't told apart.", "search": "The learned potential PET-MAD began 18 scans and 40 guesses with the bonds half made, and refined the lowest, which it also tried at 24 other places. Another learned potential climbed from 32 copies of the lowest tops. DFT tried 4 of the lowest paths, and a lower one may exist. Moves between sites and conformers are taken to be faster than the step. One calculator jumped between all these structures, which is the likely cause of any warning on its trajectory's energy.", "known_errors": ["Against 15 barriers of small molecules on Ru, Rh, Ir and NiAl, derived from measurements (three are those of functionals that match molecular beams, one of them RPBE), the mean absolute error was 0.41 eV (46% of the mean size) in rev-vdW-DF2, 0.50 (55%) in r²SCAN+rVV10, 0.35 (39%) in optB88-vdW and 0.16 (18%) in RPBE. On average rev-vdW-DF2 put the 7 from the gas 0.56 eV (77%) too low, the 5 splittings on the surface 0.29 eV (31%) too low and the 3 recombinations 0.28 eV (22%) too high. In rev-vdW-DF2, 29 differences between them of over 0.2 eV (0.87 on average) were 58% off, and 86% had the right sign. So rev-vdW-DF2 missed our pass mark (0.2 eV and 25%, with differences under 50% off and 85% right in sign). RPBE met it. Trends between faces are barely tested. No measured case had a halogen, a precursor or a large ligand, or was on Mo or a silicide.", "In all 26 whole reactions that were checked against tabulated enthalpies (of metal halides, carbonyls and RuO₄), all four methods put the way from the gaseous precursor to the film too far uphill, by a mean 1.6 to 1.9 eV a molecule (47% to 57% of the mean size). Their spread doesn't show this error, and how it's shared among the steps is unknown.", "A random 162 steps were searched again on PET-MAD alone, about three times as hard and from another seed. In rev-vdW-DF2 its top was over 0.1 eV lower (about 14% of a typical barrier) in 24, and that much higher in 11. Only 10 of the lower ones were converged saddles that lead to the products, and those were at most 0.5 eV lower.", "As a test of the program alone, VASP made r²SCAN+rVV10 single points on the same structures for 1099 steps of smaller fragments without spin. Its barriers differed from our DFT code's by a mean 0.004 eV (0.6% of their mean size), and by at most 0.03."], "outcome": "The top is a saddle that was converged on DFT's forces, with a negative curvature along its mode. DFT relaxations from its two sides gave the structures before and after it. Those could stop at 0.05 eV/Å, so either may be a shelf and no true minimum.", "top_above_the_reactants_eV": {"rev-vdW-DF2": 0.46, "r²SCAN+rVV10": 0.35, "optB88-vdW": 0.48, "RPBE": 0.53, "range": "0.18 eV, 40% of their mean size (0.13 eV without RPBE)"}, "reaction_energy_eV": {"rev-vdW-DF2": -0.01, "r²SCAN+rVV10": -0.16, "optB88-vdW": 0.03, "RPBE": -0.19, "range": "0.22 eV, of values near zero (0.19 eV without RPBE)", "signs": "too near zero to tell"}, "rates": {"about": "By transition-state theory, at kT/h over the highest in free energy of the top and the two sides, with no tunnelling, diffusion or count of equivalent paths. Where two fragments meet, a constant is per site, and is to be multiplied by both coverages. The adsorbate's atoms vibrate harmonically on a rigid slab, with imaginary modes and those under 50 cm⁻¹ raised to that, which understates the entropy of what is loosely bound.", "°C": [200, 300, 400], "forward": {"rev-vdW-DF2_zero_point_change_to_the_top_eV": -0.04, "rev-vdW-DF2_prefactor_over_the_top_at_300_°C_per_s": "6.5e+12", "log10_rate_constant_per_s": {"rev-vdW-DF2": [8.3, 9.1, 9.7], "r²SCAN+rVV10": [9.4, 10.0, 10.5], "optB88-vdW": [8.1, 8.9, 9.5], "RPBE": [7.6, 8.5, 9.2], "range": [1.8, 1.5, 1.3], "range_without_RPBE": [1.3, 1.1, 1.0]}}, "backward": {"rev-vdW-DF2_zero_point_change_to_the_top_eV": -0.03, "rev-vdW-DF2_prefactor_over_the_top_at_300_°C_per_s": "5.4e+12", "log10_rate_constant_per_s": {"rev-vdW-DF2": [8.1, 8.9, 9.5], "r²SCAN+rVV10": [7.4, 8.4, 9.1], "optB88-vdW": [8.1, 9.0, 9.5], "RPBE": [5.3, 6.6, 7.6], "range": [2.8, 2.4, 1.9], "range_without_RPBE": [0.7, 0.6, 0.4]}}}, "in_rev-vdW-DF2": {"apart": {"Co(CH3)Cl*": "Co to 4 Co; C to 1 Co; Cl to 1 Co", "CoCl*": "Co to 3 Co", "CH3*": "C to 3 Co"}, "along_the_path": {"before": {"eV_against_the_top_on_the_structures_mesh": -0.45, "parting_Co1–C2_Å": 1.95, "bonded": "Co to 4 Co; C to 1 Co; Cl to 1 Co"}, "top": {"eV_against_the_top_on_the_structures_mesh": 0.0, "parting_Co1–C2_Å": 2.66, "bonded": "Co to 4 Co; C to 2 Co; Cl to 1 Co"}, "after": {"eV_against_the_top_on_the_structures_mesh": -0.25, "parting_Co1–C2_Å": 3.58, "bonded": "Co to 3 Co; C to 3 Co; Cl to 1 Co"}}, "at_the_top": {"bonds_to_the_slab_Å": {"Co1–Co(s)": [2.21, 2.24, 2.52, 2.75], "C2–Co(s)": [2.05, 2.24], "Cl6–Co(s)": [2.4]}, "own_bonds_Å": {"C2–H3": 1.11, "C2–H4": 1.13, "C2–H5": 1.12, "Co1–Cl6": 2.18}, "bader_charge_e": -0.52, "bader_charges_e": {"Co1": 0.36, "C2": -0.38, "H3": 0.02, "H4": 0.01, "H5": -0.01, "Cl6": -0.52}, "work_function_eV": {"clean": 5.21, "with_it": 4.81}, "d_band_centre_of_the_bonded_atoms_when_clean_eV": -1.39, "moment_of_the_cell_μB": {"clean": 106.89, "with_it": 108.11}, "largest_move_of_a_slab_atom_Å": 0.18, "wavenumbers_cm-1": "205i 46 53 130 135 171 208 307 317 361 482 624 1229 1261 1365 2650 2680 2807", "structure_Å": "Co1 0.00 0.00 1.72; C2 -1.11 -2.41 1.80; H3 -1.00 -3.47 2.15; H4 -2.20 -2.15 1.97; H5 -0.60 -1.84 2.62; Cl6 0.10 2.00 2.57; Co(s) 1.37 0.12 -0.05; Co(s) 0.05 2.28 0.18; Co(s) 0.02 -1.97 0.15; Co(s) -1.29 0.18 -0.08; Co(s) -2.44 -1.99 0.04"}}, "run_times": ["a search for a fragment's poses with the learned potential PET-MAD (70 atoms): 732 s on 16 vCPUs (Intel Xeon).", "a search for a step's saddles with the learned potential PET-MAD (70 atoms): 703 s on 16 vCPUs (Intel Xeon).", "rev-vdW-DF2 search for a saddle and its ends in our DFT code, with the learned potential PET-MAD choosing the steps, 2 runs (70 atoms): 740 to 5,530 s each on 16 vCPUs (AMD EPYC, Intel Xeon).", "rev-vdW-DF2 relaxation of a slab in our DFT code (64 atoms): 82 s on 16 vCPUs (Intel Xeon).", "rev-vdW-DF2 single point on a slab in our DFT code, with a search for lower electronic states, 3 runs (64 to 70 atoms): 138 to 294 s each on 16 vCPUs (AMD EPYC, Intel Xeon).", "r²SCAN+rVV10 single point on a slab in our DFT code, with a search for lower electronic states, 2 runs (64 to 70 atoms): 241 to 1,271 s each on 16 vCPUs (AMD EPYC, Intel Xeon).", "optB88-vdW single point on a slab in our DFT code, with a search for lower electronic states, 2 runs (64 to 70 atoms): 180 to 277 s each on 16 vCPUs (AMD EPYC, Intel Xeon).", "RPBE single point on a slab in our DFT code, with a search for lower electronic states, 2 runs (64 to 70 atoms): 124 to 150 s each on 16 vCPUs (AMD EPYC).", "searches for saddles and their ends with a learned potential, and not DFT (70 atoms): 17 s on one shared H100.", "rev-vdW-DF2 force constants of an adsorbate by finite differences in our DFT code (70 atoms): 657 s on 16 vCPUs (AMD EPYC)."]}